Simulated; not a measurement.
{"formula": "Tl2CdBr3F", "space_group": "Immm", "property": "effective masses", "method": {"name": "r²SCAN+rVV10 without spin–orbit coupling or phonons, as the bare bands' conductivity masses, averaged over each edge's carriers at 300 K", "program": "The DFT code and BoltzTraP2 26.3.1", "known_error": "Without spin–orbit coupling, masses in compounds of Tl, Pb, Bi, Po or At can be far off, and in our tests on two lead chalcogenides were about four times the measured ones or more."}, "notes": ["A carrier's mass is the harmonic mean over directions.", "The distance to the next band is the least at one k-point, among the states within 0.1 eV of the edge.", "Spin–orbit coupling on its heavy atoms can change the masses markedly.", "Coordinates of k are in the reciprocal axes of the conventional cell.", "The remaining notes are on the crystal's structure and ground state.", "Without spin–orbit coupling, the gap in r²SCAN+rVV10 of a halide of Tl or Pb is typically about 10% too narrow.", "With spin–orbit coupling a gap in r²SCAN+rVV10 is usually too narrow, so it needn't be nearer the real one than the gap without."], "values": {"electron_mass_mₑ": 0.45, "electron_masses_by_direction_mₑ": {"along a": 0.28, "along b": 0.34, "along c": 22}, "electron_density_of_states_mass_mₑ": 1.3, "effective_density_of_conduction_states_at_300_K_per_cm3": 3.8e+19, "conduction_bottom_at": "zone-boundary point k = (0.5, 0, 0.5)", "distance_to_the_next_conduction_band_eV": 0.82, "hole_mass_mₑ": 0.67, "hole_masses_by_direction_mₑ": {"along a": 0.54, "along b": 0.55, "along c": 1.2}, "hole_density_of_states_mass_mₑ": 1.1, "effective_density_of_valence_states_at_300_K_per_cm3": 2.7e+19, "valence_top_at": "zone-boundary point k = (0, 0.5, 0.5)", "distance_to_the_next_valence_band_eV": 0.2}, "structure": {"cell": {"a": 4.315, "b": 5.425, "c": 17.179}, "sites": [["Tl", "4i", 0, 0, 0.3524], ["Cd", "2a", 0, 0, 0], ["Br", "2d", 0.5, 0, 0.5], ["Br", "4i", 0, 0, 0.1628], ["F", "2b", 0, 0.5, 0.5]], "relaxed_in": "r²SCAN+rVV10", "starting_structure": "a calculated one from the Alexandria database"}, "ground_state": {"method": "r²SCAN+rVV10", "program": "dft", "energy_above_hull_meV_per_atom": 50, "magnetic_order": "none"}, "run_times": {"this_property": ["r²SCAN+rVV10 single point with band energies (7 atoms, 64 k-points, bands at 59 k-points): 17 s on 4 vCPUs (Intel Xeon).", "r²SCAN+rVV10 single point with band energies, 5 runs (7 atoms, 64 k-points): from 3 s (bands at 258 k-points) to 15 s (bands at 320 k-points) on 16 vCPUs, summing to 34 s.", "BoltzTraP2, band interpolation and Boltzmann transport (7 atoms, 3 bands, 818 irreducible k-points): 24 s on 4 vCPUs (Intel Xeon).", "Together these used 12 vCPU-minutes."]}}